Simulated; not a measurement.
{"formula": "PtIr2(NH3)10Cl10", "space_group": "C2/m", "property": "spin–orbit splittings at the band edges", "method": {"name": "r²SCAN with spin–orbit coupling", "program": "dft", "known_error": "In our tests on 11 semiconductors with no atom heavier than tellurium, r²SCAN's split-off energies were typically 5% under the measured ones (in Carrier and Wei, arXiv:cond-mat/0403409), while its gaps are usually too narrow, and its spin splittings have had only one test against measurement (Sakano et al., arXiv:1205.3005)."}, "notes": ["The bands, and so the gap, were made self-consistent with spin–orbit coupling, with no atom moved.", "The crystal has an inversion, which with time reversal keeps every level twofold, so no band's spins are split.", "Coordinates of k are in the reciprocal axes of the conventional cell.", "The remaining notes are on the crystal's structure and ground state.", "With spin–orbit coupling a gap in r²SCAN+rVV10 is usually too narrow, so it needn't be nearer the real one than the gap without."], "caution": "The crystal's structure or ground state is in some doubt; see the notes after the results.", "values": {"r²SCAN_gap_without_the_coupling_eV": 0.75, "r²SCAN_gap_with_the_coupling_eV": 0.53, "valence_top_at": "zone-boundary point k = (1, 0, −0.5)", "conduction_bottom_at": "zone-boundary point k = (1, 0, 0)", "valence_spin_splitting_meV": 0, "valence_spin_splitting_coefficient_α_eV_Å": 0, "conduction_spin_splitting_meV": 0, "conduction_spin_splitting_coefficient_α_eV_Å": 0}, "structure": {"cell": {"a": 11.046, "b": 7.831, "c": 13.309, "beta": 99.86}, "sites": [["Pt", "2a", 0, 0, 0], ["Ir", "4i", 0.3296, 0, 0.6991], ["N", "4i", 0.5039, 0, 0.7867], ["N", "8j", 0.1138, 0.3114, 0.3942], ["N", "8j", 0.2329, 0.315, 0.2093], ["H", "4i", 0.4304, 0, 0.2596], ["H", "8j", 0.0196, 0.3967, 0.834], ["H", "8j", 0.0232, 0.2777, 0.378], ["H", "8j", 0.1293, 0.35, 0.4689], ["H", "8j", 0.1802, 0.2977, 0.1391], ["H", "8j", 0.1631, 0.201, 0.3927], ["H", "8j", 0.1817, 0.1515, 0.8038], ["H", "8j", 0.2582, 0.3015, 0.7556], ["Cl", "4g", 0, 0.2958, 0], ["Cl", "4i", 0.0084, 0, 0.1774], ["Cl", "4i", 0.1308, 0, 0.5987], ["Cl", "4i", 0.2146, 0, 0.0232], ["Cl", "4i", 0.3182, 0, 0.3773]], "relaxed_in": "r²SCAN+rVV10", "starting_structure": "a measured one from the Crystallography Open Database"}, "ground_state": {"method": "r²SCAN+rVV10", "program": "dft", "energy_above_hull_meV_per_atom": 24, "magnetic_order": "none"}, "notes_on_the_results": {"notes": ["Without the coupling, the valence edge at the zone-boundary point k = (1, 0, 0) has three levels within 137 meV. With it, the second pair of levels there lies 77 meV lower than the first, and the third 528 meV lower. The closest fit to one threefold level has a split-off energy of 479 meV. That doesn't count as a value, since without the coupling another level lies only 6.1 meV beyond them, and may be among those pairs.", "Without the coupling, the conduction edge isn't a threefold level that lies clear of the other bands, so it gets no split-off energy.", "The remaining notes are on the crystal's structure and ground state.", "In our tests on crystals of molecules, so narrow a gap in r²SCAN+rVV10 was typically 25 to 40% narrower than HSE06's."]}, "run_times": {"this_property": ["r²SCAN single point, 2 runs (53 atoms): 26 s (18 k-points) and 56 s (72 k-points) on 4 vCPUs (Intel Xeon).", "r²SCAN single point with band energies (53 atoms, 42 k-points, bands at 73 k-points): 16 s on 16 vCPUs (AMD EPYC).", "r²SCAN single point with band energies (53 atoms, 42 k-points, bands at 10 k-points): 30 s on 4 vCPUs (Intel Xeon 6975P-C).", "r²SCAN+SOC single point with band energies (53 atoms, 30 k-points, with a search for the band edges over many further k-points): 98 s on 16 vCPUs (Intel Xeon).", "Together these used 38 vCPU-minutes."]}}